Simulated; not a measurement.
{"series": "Added Cl atoms in amorphous Ga–Zn oxides", "what_changes": "Zn's share of the cations, and the rate of cooling where the members' names differ in it", "about": "These values are gathered from the members' own records, and the series may have further members that aren't given here. A pair of members is compared in the methods that have both. The methods disagree on it if two put it in opposite orders, each by more than any stated margin, and it's otherwise too close to tell if one is within that margin. Signs are counted likewise. A percentage is null where the mean size is within the margin. Agreement between methods doesn't show that they're right.", "quantities": [{"quantity": "the mean over sites of the barrier of the lowest hop found at charge −1 (Cl moves to another place), in eV", "methods_and_checks": ["Plane-wave PAW DFT in our DFT code, in periodic amorphous cells of about 72 metal atoms that a learned potential quenched and r²SCAN relaxed. r²SCAN found the structures, and the hybrids are single points there. DD-PBE0 has 1/ε∞ of exact exchange, and HISS is a double range-separated hybrid. Each site is an O that was chosen at random, apart from its cell's others. \"HSE06, relaxed\" is no single point, but has each structure converged again in HSE06. At each charge DFT relaxed starting structures about the site. Where a first round of those gave a form of the wanted sort, with an even number of electrons, a learned potential proposed more. The lowest form of that sort was taken, which needn't be the lowest in the cell. Where hops were searched, it then settled, step by step, into any lower minimum that it reaches with its charge kept, either over less than 0.2 eV or, if that minimum is no hop away, by a way no higher than its lowest hop. The film wasn't annealed about it. Only the ion Cl⁻ was searched, between the film's atoms or in the place of an O that it pushes out. The first starts lay within about 3.5 Å of the chosen O, and were followed wherever they relaxed to. A hop moves the defect by over 1.5 Å, or changes which anions are bonded to each other. It keeps its charge all the way, and in r²SCAN has a barrier back of at least 0.15 eV. Ways on which the charge leaves for a band weren't aimed at, and don't count. A move of under 2.5 Å counts only if the ion both loses a metal and gains one. Changing places with an O was hardly searched. A hop may only cross the void that it's in, and leaving that can take several times as much, so the lowest doesn't show how mobile it is. A hop's barrier is r²SCAN's highest saddle over the start, with no zero-point energy or correction for images. Where it has several, those within 0.1 eV of that one were tested too, and some lower ones, as where its prefactor is large. Its rate adds the waiting time over any of them that lengthens the wait by a quarter or more in some method. An untested one may still be the slowest. A rate is along that one way, and counts no time in any minimum but the start. A hop's end may fall further. A single hop may be undone, so these aren't the activation energies of diffusion. A hop is a site's lowest of its sort in r²SCAN, even where the defect would sooner ionise. A site has no value where none of that sort was converged, and may have none where its search suggests a lower one, so those that have one needn't be typical. Nor has it one in a method in which the hop is shallow, with a filled level at its start or a counted saddle over the conduction edge or within 0.3 eV of it. Of a site's hops that end with the same sort of bonds among anions, only the lowest counts, and none does where a lower way was left unjoined. Two sites that lead to one form and hop count once. The methods share their sites, so they can agree on a difference that is only the sites' scatter. At 14 sites of seven such defects in two compositions, r²SCAN's search was repeated with about twice the starts and paths. Two, of F and Cl in an O's place, found lower starts and hadn't ended. Of the others' 14 lowest barriers, eight stayed within 0.05 eV, and six fell, by 3 to 23%, so a lower hop is often missed. Converged again in cells four times as large, in r²SCAN at the lower cutoff, 13 barriers moved by 0.06 eV (root mean square; 4% of their mean), and one of them by about 20%. Another, which moves 26 atoms, didn't converge there. At the same structures, 94 r²SCAN barriers, none of them O₂'s, differed in VASP by 0.05 eV (root mean square; 4% of their mean), and the oxide ion's by 9%. Against the RPA at the same structures, 131 barriers of F, Cl, N₂ and the oxide ion differed by 8% in r²SCAN, 4% in HSE06, 5% in DD-PBE0 and 14% in HISS (root mean squares, over their mean of 1.3 eV). These defects' prefactors weren't tested, and nor was the harmonic approximation. We know of no measured barrier or rate that is surely this defect's, so these values are unchecked."], "members": [{"member": "In:Ga:Zn = 0:1:0, cooled at 10 K/ps", "note": "Over 7 of 8 sites, with a standard error of about 0.24.", "r²SCAN": 1.77, "HSE06": 1.8, "DD-PBE0": 1.84, "HISS": 1.96, "HSE06, relaxed": 1.8}, {"member": "In:Ga:Zn = 0:5:1, cooled at 10 K/ps", "note": "Over 7 of 8 sites, with a standard error of about 0.20.", "r²SCAN": 1.21, "HSE06": 1.25, "DD-PBE0": 1.28, "HISS": 1.35, "HSE06, relaxed": 1.24}, {"member": "In:Ga:Zn = 0:2:1, cooled at 10 K/ps", "note": "Over 8 of 8 sites, with a standard error of about 0.11.", "r²SCAN": 1.24, "HSE06": 1.25, "DD-PBE0": 1.26, "HISS": 1.3, "HSE06, relaxed": 1.26}, {"member": "In:Ga:Zn = 0:1:1, cooled at 10 K/ps", "note": "Over 8 of 8 sites, with a standard error of about 0.24.", "r²SCAN": 1.3, "HSE06": 1.34, "DD-PBE0": 1.34, "HISS": 1.37, "HSE06, relaxed": 1.34}, {"member": "In:Ga:Zn = 0:1:2, cooled at 30 K/ps", "note": "Over 6 of 7 sites, with a standard error of about 0.13.", "r²SCAN": 0.82, "HSE06": 0.83, "DD-PBE0": 0.84, "HISS": 0.83, "HSE06, relaxed": 0.84}, {"member": "In:Ga:Zn = 0:1:5, cooled at 30 K/ps", "note": "Over 7 of 7 sites, with a standard error of about 0.23.", "r²SCAN": 1.27, "HSE06": 1.31, "DD-PBE0": 1.32, "HISS": 1.37, "HSE06, relaxed": 1.31}], "agreement": {"margin": 0.34, "all methods": {"on_each_member's_sign": {"agree": 6, "disagree": 0}, "on_each_pair's_order": {"agree": 9, "disagree": 0, "too_close_to_tell": 6}}, "HSE06 against r²SCAN": {"on_each_member's_sign": {"agree": 6, "disagree": 0}, "on_each_pair's_order": {"agree": 9, "disagree": 0, "too_close_to_tell": 6}, "mean_difference": 0.0283, "mean_absolute_difference_as_percent_of_the_mean_size": 2.2, "mean_absolute_difference_in_changes_between_members_as_percent_of_their_mean_size": null}, "DD-PBE0 against r²SCAN": {"on_each_member's_sign": {"agree": 6, "disagree": 0}, "on_each_pair's_order": {"agree": 9, "disagree": 0, "too_close_to_tell": 6}, "mean_difference": 0.045, "mean_absolute_difference_as_percent_of_the_mean_size": 3.5, "mean_absolute_difference_in_changes_between_members_as_percent_of_their_mean_size": null}, "HISS against r²SCAN": {"on_each_member's_sign": {"agree": 6, "disagree": 0}, "on_each_pair's_order": {"agree": 9, "disagree": 0, "too_close_to_tell": 6}, "mean_difference": 0.095, "mean_absolute_difference_as_percent_of_the_mean_size": 7.5, "mean_absolute_difference_in_changes_between_members_as_percent_of_their_mean_size": null}, "HSE06, relaxed against r²SCAN": {"on_each_member's_sign": {"agree": 6, "disagree": 0}, "on_each_pair's_order": {"agree": 9, "disagree": 0, "too_close_to_tell": 6}, "mean_difference": 0.03, "mean_absolute_difference_as_percent_of_the_mean_size": 2.4, "mean_absolute_difference_in_changes_between_members_as_percent_of_their_mean_size": null}}}, {"quantity": "the mean over sites of log10 of the rate per second of the lowest hop found at charge −1 (Cl moves to another place), at 400 °C", "methods_and_checks": ["Plane-wave PAW DFT in our DFT code, in periodic amorphous cells of about 72 metal atoms that a learned potential quenched and r²SCAN relaxed. r²SCAN found the structures, and the hybrids are single points there. DD-PBE0 has 1/ε∞ of exact exchange, and HISS is a double range-separated hybrid. Each site is an O that was chosen at random, apart from its cell's others. \"HSE06, relaxed\" is no single point, but has each structure converged again in HSE06. At each charge DFT relaxed starting structures about the site. Where a first round of those gave a form of the wanted sort, with an even number of electrons, a learned potential proposed more. The lowest form of that sort was taken, which needn't be the lowest in the cell. Where hops were searched, it then settled, step by step, into any lower minimum that it reaches with its charge kept, either over less than 0.2 eV or, if that minimum is no hop away, by a way no higher than its lowest hop. The film wasn't annealed about it. Only the ion Cl⁻ was searched, between the film's atoms or in the place of an O that it pushes out. The first starts lay within about 3.5 Å of the chosen O, and were followed wherever they relaxed to. A hop moves the defect by over 1.5 Å, or changes which anions are bonded to each other. It keeps its charge all the way, and in r²SCAN has a barrier back of at least 0.15 eV. Ways on which the charge leaves for a band weren't aimed at, and don't count. A move of under 2.5 Å counts only if the ion both loses a metal and gains one. Changing places with an O was hardly searched. A hop may only cross the void that it's in, and leaving that can take several times as much, so the lowest doesn't show how mobile it is. A hop's barrier is r²SCAN's highest saddle over the start, with no zero-point energy or correction for images. Where it has several, those within 0.1 eV of that one were tested too, and some lower ones, as where its prefactor is large. Its rate adds the waiting time over any of them that lengthens the wait by a quarter or more in some method. An untested one may still be the slowest. A rate is along that one way, and counts no time in any minimum but the start. A hop's end may fall further. A single hop may be undone, so these aren't the activation energies of diffusion. A hop is a site's lowest of its sort in r²SCAN, even where the defect would sooner ionise. A site has no value where none of that sort was converged, and may have none where its search suggests a lower one, so those that have one needn't be typical. Nor has it one in a method in which the hop is shallow, with a filled level at its start or a counted saddle over the conduction edge or within 0.3 eV of it. Of a site's hops that end with the same sort of bonds among anions, only the lowest counts, and none does where a lower way was left unjoined. Rates are from harmonic transition-state theory with quantum modes and no thermal expansion, times Skodje and Truhlar's tunnelling factor for a parabolic barrier. A prefactor is one saddle's rate divided by exp(−barrier/kT), so it includes the zero-point energy, which the barrier leaves out. Every method's rate has r²SCAN's prefactor, in which any other mode within 15 cm⁻¹ of zero counts as 15. Two sites that lead to one form and hop count once. The methods share their sites, so they can agree on a difference that is only the sites' scatter. At 14 sites of seven such defects in two compositions, r²SCAN's search was repeated with about twice the starts and paths. Two, of F and Cl in an O's place, found lower starts and hadn't ended. Of the others' 14 lowest barriers, eight stayed within 0.05 eV, and six fell, by 3 to 23%, so a lower hop is often missed. Converged again in cells four times as large, in r²SCAN at the lower cutoff, 13 barriers moved by 0.06 eV (root mean square; 4% of their mean), and one of them by about 20%. Another, which moves 26 atoms, didn't converge there. At the same structures, 94 r²SCAN barriers, none of them O₂'s, differed in VASP by 0.05 eV (root mean square; 4% of their mean), and the oxide ion's by 9%. Against the RPA at the same structures, 131 barriers of F, Cl, N₂ and the oxide ion differed by 8% in r²SCAN, 4% in HSE06, 5% in DD-PBE0 and 14% in HISS (root mean squares, over their mean of 1.3 eV). These defects' prefactors weren't tested, and nor was the harmonic approximation. We know of no measured barrier or rate that is surely this defect's, so these values are unchecked."], "members": [{"member": "In:Ga:Zn = 0:1:0, cooled at 10 K/ps", "note": "Over 7 of 8 sites, with a standard error of about 1.69.", "r²SCAN": -0.3, "HSE06": -0.5, "DD-PBE0": -0.8, "HISS": -1.7, "HSE06, relaxed": -0.5}, {"member": "In:Ga:Zn = 0:5:1, cooled at 10 K/ps", "note": "Over 7 of 8 sites, with a standard error of about 1.44.", "r²SCAN": 4.4, "HSE06": 4.1, "DD-PBE0": 3.8, "HISS": 3.3, "HSE06, relaxed": 4.1}, {"member": "In:Ga:Zn = 0:2:1, cooled at 10 K/ps", "note": "Over 8 of 8 sites, with a standard error of about 0.64.", "r²SCAN": 3.1, "HSE06": 3.0, "DD-PBE0": 3.0, "HISS": 2.7, "HSE06, relaxed": 3.0}, {"member": "In:Ga:Zn = 0:1:1, cooled at 10 K/ps", "note": "Over 8 of 8 sites, with a standard error of about 1.82.", "r²SCAN": 2.9, "HSE06": 2.6, "DD-PBE0": 2.6, "HISS": 2.3, "HSE06, relaxed": 2.6}, {"member": "In:Ga:Zn = 0:1:2, cooled at 30 K/ps", "note": "Over 6 of 7 sites, with a standard error of about 1.05.", "r²SCAN": 6.6, "HSE06": 6.5, "DD-PBE0": 6.4, "HISS": 6.4, "HSE06, relaxed": 6.5}, {"member": "In:Ga:Zn = 0:1:5, cooled at 30 K/ps", "note": "Over 7 of 7 sites, with a standard error of about 1.83.", "r²SCAN": 2.9, "HSE06": 2.6, "DD-PBE0": 2.6, "HISS": 2.1, "HSE06, relaxed": 2.6}], "agreement": {"margin": 2.59, "all methods": {"on_each_member's_sign": {"agree": 3, "disagree": 0, "too_close_to_tell": 3}, "on_each_pair's_order": {"agree": 8, "disagree": 0, "too_close_to_tell": 7}}, "HSE06 against r²SCAN": {"on_each_member's_sign": {"agree": 5, "disagree": 0, "too_close_to_tell": 1}, "on_each_pair's_order": {"agree": 8, "disagree": 0, "too_close_to_tell": 7}, "mean_difference": -0.217, "mean_absolute_difference_as_percent_of_the_mean_size": 6.4, "mean_absolute_difference_in_changes_between_members_as_percent_of_their_mean_size": 4.3}, "DD-PBE0 against r²SCAN": {"on_each_member's_sign": {"agree": 5, "disagree": 0, "too_close_to_tell": 1}, "on_each_pair's_order": {"agree": 8, "disagree": 0, "too_close_to_tell": 7}, "mean_difference": -0.333, "mean_absolute_difference_as_percent_of_the_mean_size": 9.9, "mean_absolute_difference_in_changes_between_members_as_percent_of_their_mean_size": 8.7}, "HISS against r²SCAN": {"on_each_member's_sign": {"agree": 3, "disagree": 0, "too_close_to_tell": 3}, "on_each_pair's_order": {"agree": 8, "disagree": 0, "too_close_to_tell": 7}, "mean_difference": -0.75, "mean_absolute_difference_as_percent_of_the_mean_size": 22.3, "mean_absolute_difference_in_changes_between_members_as_percent_of_their_mean_size": 21.2}, "HSE06, relaxed against r²SCAN": {"on_each_member's_sign": {"agree": 5, "disagree": 0, "too_close_to_tell": 1}, "on_each_pair's_order": {"agree": 8, "disagree": 0, "too_close_to_tell": 7}, "mean_difference": -0.217, "mean_absolute_difference_as_percent_of_the_mean_size": 6.4, "mean_absolute_difference_in_changes_between_members_as_percent_of_their_mean_size": 4.3}}}, {"quantity": "the mean over sites of the formation energy at charge −1, in eV", "methods_and_checks": ["Plane-wave PAW DFT in our DFT code, in periodic amorphous cells of about 72 metal atoms that a learned potential quenched and r²SCAN relaxed. r²SCAN found the structures, and the hybrids are single points there. DD-PBE0 has 1/ε∞ of exact exchange, and HISS is a double range-separated hybrid. Each site is an O that was chosen at random, apart from its cell's others. \"HSE06, relaxed\" is no single point, but has each structure converged again in HSE06. At each charge DFT relaxed starting structures about the site. Where a first round of those gave a form of the wanted sort, with an even number of electrons, a learned potential proposed more. The lowest form of that sort was taken, which needn't be the lowest in the cell. Where hops were searched, it then settled, step by step, into any lower minimum that it reaches with its charge kept, either over less than 0.2 eV or, if that minimum is no hop away, by a way no higher than its lowest hop. The film wasn't annealed about it. Only the ion Cl⁻ was searched, between the film's atoms or in the place of an O that it pushes out. The first starts lay within about 3.5 Å of the chosen O, and were followed wherever they relaxed to. A formation energy has the Fermi level at the same method's conduction edge, counts Cl from ½Cl₂ at rest, and has Kumagai and Oba's correction for a charge's images. A site that has no such form, as one that traps nothing, has no value. Two sites that lead to one form count once. The methods share their sites, so they can agree on a difference that is only the sites' scatter. At 30 sites of ten such defects in three compositions, r²SCAN's search was repeated with up to twice the starts and other random shakes. Of their 55 forms, 51 kept their energy within 0.05 eV. The other four differed by 0.3 to 0.5 eV (20 to 35% of r²SCAN's mean gap), two each way, so a search can miss a lower form. In cells four times as large, relaxed again in r²SCAN at the lower cutoff and with no new search, 55 formation energies moved by 0.13 eV, and 39 levels by 0.12 (root mean squares; both about 9% of that gap). Those of charged added O, of two holes and of two trapped electrons moved by up to 0.5. At the same structures, 16 r²SCAN levels differed in VASP by 0.04 eV, and 47 formation energies by 0.08 (root mean squares; 3 and 6% of that gap). No energy or level of this defect in an amorphous film was compared with a measurement, so those and their trends with composition are unchecked. In crystals, the enthalpies of making ZnCl₂, GaCl₃ and InCl₃ from their metals' oxides and Cl₂, with O₂ given off, were compared with measured ones, at 298 K and with r²SCAN's harmonic modes. HSE06's were 0.06 eV off for each Cl (a root mean square; 25% of these small enthalpies), within our bar of 0.2 eV, r²SCAN's 28%, DD-PBE0's 24% and HISS's 9%. HSE06's changes between metals were off by 12% of the measured changes, within our bar of 50%. None has dispersion, which would lower these open crystals, so errors may cancel there. HSE06's gap of amorphous InGaZnO₄ is 21% under measured ones, and DD-PBE0's and HISS's are 8 to 9% over."], "members": [{"member": "In:Ga:Zn = 0:1:0, cooled at 10 K/ps", "note": "Over 8 of 8 sites, with a standard error of about 0.13. Hops were searched at 8 sites, which lets a form settle lower.", "r²SCAN": -1.31, "HSE06": -1.25, "DD-PBE0": -1.88, "HISS": -1.83, "HSE06, relaxed": -1.27}, {"member": "In:Ga:Zn = 0:5:1, cooled at 10 K/ps", "note": "Over 8 of 8 sites, with a standard error of about 0.09. Hops were searched at 8 sites, which lets a form settle lower.", "r²SCAN": -1.22, "HSE06": -1.13, "DD-PBE0": -1.76, "HISS": -1.69, "HSE06, relaxed": -1.15}, {"member": "In:Ga:Zn = 0:2:1, cooled at 10 K/ps", "note": "Over 8 of 8 sites, with a standard error of about 0.18. Hops were searched at 8 sites, which lets a form settle lower.", "r²SCAN": -1.38, "HSE06": -1.31, "DD-PBE0": -1.95, "HISS": -1.84, "HSE06, relaxed": -1.33}, {"member": "In:Ga:Zn = 0:1:1, cooled at 10 K/ps", "note": "Over 8 of 8 sites, with a standard error of about 0.19. Hops were searched at 8 sites, which lets a form settle lower.", "r²SCAN": -1.42, "HSE06": -1.35, "DD-PBE0": -1.96, "HISS": -1.89, "HSE06, relaxed": -1.37}, {"member": "In:Ga:Zn = 0:1:2, cooled at 30 K/ps", "note": "Over 7 of 7 sites, with a standard error of about 0.14. Hops were searched at 7 sites, which lets a form settle lower.", "r²SCAN": -1.72, "HSE06": -1.66, "DD-PBE0": -2.24, "HISS": -2.21, "HSE06, relaxed": -1.68}, {"member": "In:Ga:Zn = 0:1:5, cooled at 30 K/ps", "note": "Over 7 of 7 sites, with a standard error of about 0.15. Hops were searched at 6 sites, which lets a form settle lower.", "r²SCAN": -1.54, "HSE06": -1.45, "DD-PBE0": -1.95, "HISS": -1.97, "HSE06, relaxed": -1.46}], "agreement": {"margin": 0.27, "all methods": {"on_each_member's_sign": {"agree": 6, "disagree": 0}, "on_each_pair's_order": {"agree": 4, "disagree": 0, "too_close_to_tell": 11}}, "HSE06 against r²SCAN": {"on_each_member's_sign": {"agree": 6, "disagree": 0}, "on_each_pair's_order": {"agree": 5, "disagree": 0, "too_close_to_tell": 10}, "mean_difference": 0.0733, "mean_absolute_difference_as_percent_of_the_mean_size": 5.1, "mean_absolute_difference_in_changes_between_members_as_percent_of_their_mean_size": null}, "DD-PBE0 against r²SCAN": {"on_each_member's_sign": {"agree": 6, "disagree": 0}, "on_each_pair's_order": {"agree": 4, "disagree": 0, "too_close_to_tell": 11}, "mean_difference": -0.525, "mean_absolute_difference_as_percent_of_the_mean_size": 36.7, "mean_absolute_difference_in_changes_between_members_as_percent_of_their_mean_size": null}, "HISS against r²SCAN": {"on_each_member's_sign": {"agree": 6, "disagree": 0}, "on_each_pair's_order": {"agree": 5, "disagree": 0, "too_close_to_tell": 10}, "mean_difference": -0.473, "mean_absolute_difference_as_percent_of_the_mean_size": 33.1, "mean_absolute_difference_in_changes_between_members_as_percent_of_their_mean_size": null}, "HSE06, relaxed against r²SCAN": {"on_each_member's_sign": {"agree": 6, "disagree": 0}, "on_each_pair's_order": {"agree": 5, "disagree": 0, "too_close_to_tell": 10}, "mean_difference": 0.055, "mean_absolute_difference_as_percent_of_the_mean_size": 3.8, "mean_absolute_difference_in_changes_between_members_as_percent_of_their_mean_size": null}}}]}